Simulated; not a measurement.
{"formula": "Cs2MnGeBr6", "space_group": "Fm-3m", "property": "band gap", "method": {"name": "HSE06, without phonons or spin–orbit coupling", "program": "dft", "known_error": "We have no test on such magnets, and in our tests on 44 magnetic insulators of 3d metals HSE06 missed the measured gap by 0.7 eV on average."}, "notes": ["Whether the gap is direct is judged in the zone of the magnetic cell, which is twice as large as the crystal's primitive cell and folds its bands.", "Excitations within a partly filled d shell can absorb light far below this gap.", "The remaining notes are on the crystal's structure and ground state.", "r²SCAN+U+rVV10 can choose the wrong magnetic order, or give one to a crystal that really has none."], "values": {"band_gap_eV": 2.78, "gap_type": "indirect", "least_direct_gap_eV": 2.86, "sizes_of_the_largest_moments_within_atomic_spheres_μB": {"Mn": 4.52}}, "structure": {"cell": {"a": 10.88}, "sites": [["Cs", "8c", 0.25, 0.25, 0.25], ["Mn", "4a", 0, 0, 0], ["Ge", "4b", 0.5, 0.5, 0.5], ["Br", "24e", 0.2458, 0, 0]], "relaxed_in": "r²SCAN+U+rVV10 (U = 1.7 eV on Mn)", "starting_structure": "a calculated one from the Alexandria database"}, "ground_state": {"method": "r²SCAN+U+rVV10", "program": "dft", "energy_above_hull_meV_per_atom": 26, "band_gap_eV": 2.31, "magnetic_order": "antiferromagnetic"}, "run_times": {"this_property": ["HSE06 single point with band energies (20 atoms, 16 k-points, bands at 2 k-points, spin-polarised): 37 s on 16 vCPUs (Intel Xeon).", "PBEsol+U single point (20 atoms, 4 k-points, spin-polarised): 8 s on 4 vCPUs (Intel Xeon).", "HSE06 single point (20 atoms, 16 k-points, spin-polarised): 19 s on 16 vCPUs (Intel Xeon).", "Together these used 15 vCPU-minutes."]}}